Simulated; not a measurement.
{"formula": "Sc12MgFe6", "space_group": "Im-3", "property": "relaxed structure and formation energy", "method": {"name": "r²SCAN", "program": "dft", "known_error": "On magnetic metals in our tests, it missed measured formation enthalpies by 0.08 eV per atom and volumes by 2% on average. Its competing phases and elements may have used any of our builds. Put on one zero, their energies agreed within 0.13 meV per atom in nine of ten, but about one magnetic run in fifty ended in another state."}, "notes": ["A learned potential took the relaxation's first steps, and DFT finished it. No distortion of lower symmetry was looked for, except any that an order of spins or orbitals brings, so the crystal may be unstable against one.", "The hull is built from a list of measured and predicted phases of these elements, in the same method. Most of those were relaxed by a learned potential and then loosely by DFT, which in a few left the potential's cell as it was.", "In our tests the cohesive energies of 22 transition metals missed by 0.4 eV per atom on average, and a compound carries its elements' errors in proportion.", "The states at the Fermi level are averaged over about 0.1 eV.", "The formation energy is relative to hcp Sc (ferromagnetic in r²SCAN, unlike the real metal; the moments lower that metal by about 40 meV per Sc atom), hcp Mg and ferromagnetic bcc Fe.", "Our list of phases has no other structure of this formula, so none was compared.", "r²SCAN puts the magnetic metals Cr, Fe and Co too low in energy beside many of their compounds, so one that has been made can seem unstable, most of all where that element is among its competing phases. In our tests, the formation energies of CoSb, Co₂P, Zr₂Co, HfCo₂, FeGe, FeSi and Cr₃Si lay about 0.1 to 0.2 eV per atom above measured ones, but those of Pt's alloys with Cr or Fe (CrPt₃, FePt, FePt₃ and Fe₃Pt) lay about as far below.", "r²SCAN can give a metal moments that are too large, or that the real one lacks, and can choose the wrong order."], "values": {"formation_energy_eV_per_atom": 0.045, "energy_above_hull_meV_per_atom": 127, "cohesive_energy_eV_per_atom": 4.06, "band_gap_eV": 0.0, "states_at_fermi_level_per_eV_per_atom": 0.99, "unenhanced_sommerfeld_coefficient_mJ_per_K2_per_mol_of_atoms": 2.33, "density_g_per_cm3": 3.9, "volume_Å3_per_atom": 20.15, "magnetic_order": "ferromagnetic", "kind_of_order_is_decided_in_this_method": true, "net_moment_μB_per_formula_unit": 7.39, "dimensions_of_bonding": 3, "is_polar": false, "nearest_neighbours_Å": {"Fe–Fe": 2.15, "Sc–Fe": 2.55, "Sc–Mg": 3.23}, "neighbours": {"Sc": "4 Fe (1 at 2.55, 2 at 2.80 and 1 at 3.23 Å), 1 Mg at 3.23 Å and 9 Sc (4 at 3.36, 4 at 3.37 and 1 at 3.56 Å)", "Mg": "12 Sc at 3.23 Å [icosahedron]", "Fe": "1 Fe at 2.15 Å and 8 Sc (2 at 2.55, 4 at 2.80 and 2 at 3.23 Å)"}, "lowest_mixture_of_other_formulas": [{"formula": "ScFe2", "space_group": "Fd-3m", "share_of_atoms": 0.474, "formation_energy_eV_per_atom": -0.164, "structure_is_from": "the Materials Project"}, {"formula": "Sc", "share_of_atoms": 0.404}, {"formula": "Sc4Mg3", "space_group": "I4/mmm", "share_of_atoms": 0.123, "formation_energy_eV_per_atom": -0.036, "structure_is_from": "Alexandria"}], "energy_above_that_mixture_meV_per_atom": 127}, "structure": {"cell": {"a": 9.149}, "sites": [["Sc", "24g", 0, 0.1944, 0.2948], ["Mg", "2a", 0, 0, 0], ["Fe", "12e", 0.1173, 0, 0.5]], "relaxed_in": "r²SCAN", "before_relaxation": {"source": "a calculated one from the Alexandria database", "space_group": "Im-3", "cell": {"a": 9.041}, "sites": [["Sc", "24g", 0, 0.1974, 0.2979], ["Mg", "2a", 0, 0, 0], ["Fe", "12e", 0.1177, 0, 0.5]]}}, "run_times": {"relaxation_and_ground_state": ["The learned potential PET-OMat, first guess at the structure, which DFT may not use (19 atoms): 5 s on 4 vCPUs (AMD EPYC).", "r²SCAN single point, 3 runs (19 atoms): from 11 s (5×5×5 k-mesh, light settings) to 30 s (108 k-points, spin-polarised, light settings) on 4 vCPUs (Intel Xeon), summing to 66 s.", "r²SCAN single point, 16 runs (spin-polarised): from 6 s (19 atoms, 5×5×5 k-mesh, light settings) to 2.4 min (38 atoms, 128 k-points) on 16 vCPUs, summing to 10 min.", "r²SCAN relaxation, 2 runs (spin-polarised, 6 steps): 28 s (19 atoms, 5×5×5 k-mesh) and 48 s (38 atoms, 54 k-points) on 16 vCPUs (Intel Xeon).", "r²SCAN single point with band energies (19 atoms, 256 k-points, bands at 43 k-points, spin-polarised): 36 s on 16 vCPUs (Intel Xeon).", "Together these used 3.3 vCPU-hours."]}}